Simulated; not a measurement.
{"subject": "A step of wet etching: the Si–N bond of Si(CH₃)₂(NH₂)–NHSiH₃, attacked in water by water, with 3 further water molecules", "context": "The cluster is a free molecule that stands for one site of SiCN, with no lattice to hold it. The etchant is met in rinses and every aqueous bath. Clusters and etchants are crossed systematically, so this needn't be a workable etch, and one step's rate isn't a film's etch rate.", "cluster_smiles": "C[Si:1](C)(N)[NH:2][SiH3]", "etchant_smiles": "[OH2:3]", "numbered_atoms": "1 is the centre, 2 leaves it, and 3 or an atom like it attacks. Protons on N, O, S and halogens are free to move, so the names are of the starting forms.", "total_charge": 0, "method": {"search": "A learned potential (OrbMol-v2), with a correction for the solvent that we fitted to DFT, searched at random for the complexes, intermediates and saddles, with protons passing directly or by way of the other molecules. It kept only paths on which the named etchant breaks the named bond, though a water may bind the centre too, and which leave the cluster's other bonds whole. So an attack by another of the molecules, on another bond or on a capping group may be faster. Most of that search ran on a quicker network that we taught to copy the potential, which then refined the lowest. All structures are closed shells, so no path by way of radicals, or of the solid's own electrons and holes, was searched.", "structures_and_vibrations": "B3LYP-D4 in PySCF, in a C-PCM continuum of water with SMD's radii (but at least 2 Å for metals), then converged the lowest candidates, followed each saddle downhill to both its ends by relaxations in short steps, and gave the vibrations, by differences of its forces. Its basis is def2-SVP on H to F, and def2-TZVP on heavier atoms without the main groups' f functions, with diffuse functions on N, chalcogens and halogens. Every structure, vibration and energy here is from DFT or beyond. ", "energies": "Final energies are single points by PySCF, in the def2-TZVPD basis with density fitting, in SMD's continuum of water at 25 °C, with SMD18's radii for Br and I and at least 2 Å for each metal. Elements past Kr have def2's scalar-relativistic core potentials, and there is no other relativity, no spin–orbit coupling and no counterpoise correction. The second continuum is C-PCM, with 1.2 times the van der Waals radii (1.32 Å for H, and at least 2.4 Å for metals) and no surface tensions. The values in a vacuum are on the same structures. There most ions with two or more negative charges don't bind their last electrons, which only the basis holds in. CCSD(T) is a composite estimate of its basis limit in a vacuum, with ωB97M-V's solvation energy added: Hartree–Fock in quadruple zeta, MP2's correlation extrapolated from triple and quadruple zeta (both by PySCF), and Psi4's DLPNO-CCSD(T) less its local MP2 in triple zeta, with its normal cut-offs, but for a tight one on pairs and looser ones on triples. The bases are jun-cc-pV(n+d)Z for H, B to F and Al to Cl, cc-pwCVnZ for the d block, and aug-cc-pwCVnZ less its highest diffuse shell for the heavier p block, with core potentials from Cu on. The d block's outer cores and the heavier p block's d shells are correlated, and other cores are frozen. On 14 small reactions of ours, the local approximation was 0.014 eV (0.6% of their mean size) from canonical CCSD(T) on average, and at most 0.04 eV (3%), and bound every complex a little too weakly.", "charges_and_bond_orders": "Charges, Wiberg's bond orders (both in intrinsic atomic orbitals) and frontier levels are ωB97M-V's in SMD. Atoms are numbered by their lines in that point's own structure, and angles are in degrees.", "free_energies": "A free energy adds to each method's energy the zero-point and thermal terms of a rigid rotor and harmonic oscillator, with Grimme's free-rotor entropy for soft modes, at 1 mol/L. Each state is the lowest arrangement that was found for it, with no symmetry number or entropy of conformers, so values are for one bond. Changes of conformer and of hydrogen bonds, the moves of protons away from an intermediate's centre or within the reactants' and products' complexes, and a metal's uptake of water are all taken to be fast.", "barriers_and_rates": "The barrier is the largest rise in free energy along the path, from the separate reactants, their complex, or any intermediate that is reached before that rise's top. B3LYP-D4, with estimated thermal terms, judges which minima off the path are so reached. But where such a minimum seemed deep enough to raise the barrier, and its way in lay within about 30 kJ/mol of that top, ωB97M-V at 25 °C settles it for all methods. Every method's barrier is along the path that is lowest by ωB97M-V, which needn't be its own lowest. Rates are Eyring's, with no tunnelling or recrossing. The continuum is that of pure water at 25 °C at every temperature, which is a rough stand-in for a hot or concentrated bath, and its own entropy is counted in the energy. Bringing molecules together costs a gas's entropy here, so a barrier from the separate reactants probably grows too fast with temperature, by roughly 15 kJ/mol in 100 K, and these rates give no reliable activation energy."}, "known_errors": "These calculations missed their check against measurements, in every method. On 31 measured rates of molecules in water, ωB97M-V's barriers are 13 kJ/mol (17%) off on average, which is over a hundredfold in rate. It orders 49 of 53 clearly different pairs of molecules' rates rightly, but its differences are about as far off as the measured ones are large. Against 19 etch rates of Si, Ge and their compounds, each taken as one site's barrier, it's 27 kJ/mol (30%) off, and orders only 16 of 21 clear pairs rightly, so it doesn't predict selectivities. Its 22 activation energies are 30 kJ/mol (51%) too low on average. No molecule tested an oxidation, fluoride's attack on Si, or any bond of Si or Ge but Si–O, and nothing tested HfO₂, ZrO₂, a low-k film or any III–V compound but AlN. For Si–N bonds, ωB97M-V's barriers are 38 kJ/mol (40%) too low on average against six etch rates of silicon nitride, and they wrongly make it faster than silica in dilute HF. In our own tests, three new searches in place of the one, with an earlier and less thorough way of following them up, moved 102 barriers by 4 kJ/mol (6%) on average, 13 of them by over 10, and by at most 26. Converging and vibrating the structures again in a triple-zeta basis on every atom moved 21 smaller cases' barriers by 1.2 kJ/mol (1.4%) on average, and by at most 4. The forces leave out the grid's response. Adding it, on a finer grid, moved 34 structures' free energies by 0.3 kJ/mol on average (0.4% of a typical barrier), and by at most 3.", "separate_reactants": {"about": "The zero of every level is the cluster alone at 1 mol/L, and the etchant together with its waters at 13.8 mol/L, which is pure water's 55.3 shared among such clusters, each in the continuum.", "cluster": {"centre": "Si2", "centre's_charge": 1.62, "centre's_neighbours": [{"atoms": "Si2–N5", "group": "NH(Si), which leaves", "length_ang": 1.748, "bond_order": 0.73, "charge": -1.2, "hydrogen_bonds_accepted": 0}, {"atoms": "Si2–C1", "group": "CH₃", "length_ang": 1.865, "bond_order": 0.81, "charge": -0.91, "angle_from_the_leaving_atom": 110}, {"atoms": "Si2–C3", "group": "CH₃", "length_ang": 1.864, "bond_order": 0.81, "charge": -0.91, "angle_from_the_leaving_atom": 109}, {"atoms": "Si2–N4", "group": "NH₂", "length_ang": 1.728, "bond_order": 0.83, "charge": -1.04, "hydrogen_bonds_accepted": 0, "angle_from_the_leaving_atom": 109}], "highest_filled_eV": -9.219, "lowest_empty_eV": 0.959, "imaginary_modes_counted_as_real_per_cm": ["16i"]}, "etchant_with_its_waters": {"molecules": "4 H₂O", "highest_filled_eV": -11.552}}, "mechanism": "associative: the centre takes a new group, and the bond breaks afterwards", "lowest_path_found": [{"point": "the reactants' complex", "molecules": "Si₂C₂H₁₂N₂ + 4 H₂O", "free_energy_at_25_C_kJ_per_mol": {"ωB97M-V": 17.5, "PBE0-D3(BJ)": 11.0, "r²SCAN-D4": 12.4, "LC-ωPBE-D3(BJ)": 15.3, "ωB97M-V in C-PCM": 23.7}, "energy_without_thermal_terms_by_ωB97M-V_kJ_per_mol": -32.7, "centre": "Si2", "centre's_charge": 1.6, "centre's_neighbours": [{"atoms": "Si2–N5", "group": "NH(Si), which leaves", "length_ang": 1.745, "bond_order": 0.77, "charge": -1.17, "hydrogen_bonds_accepted": 1}, {"atoms": "Si2–C1", "group": "CH₃", "length_ang": 1.864, "bond_order": 0.82, "charge": -0.91, "angle_from_the_leaving_atom": 108}, {"atoms": "Si2–C3", "group": "CH₃", "length_ang": 1.861, "bond_order": 0.83, "charge": -0.91, "angle_from_the_leaving_atom": 112}, {"atoms": "Si2–N4", "group": "NH₂", "length_ang": 1.756, "bond_order": 0.77, "charge": -0.99, "hydrogen_bonds_accepted": 1, "angle_from_the_leaving_atom": 106}]}, {"point": "held point 1", "what": "No clearly lower saddle was found for this part, in which Si2–O8 forms. So B3LYP-D4 held that bond at a series of lengths, and relaxed each structure from its neighbour, starting from an arrangement that the learned potential had searched for. This is that scan's highest point.", "scan's_lengths_ang": [1.88, 2.03, 2.19, 2.36, 2.53], "scan's_B3LYP-D4_energies_above_a_minimum_with_the_bond_whole_kJ_per_mol": [59.3, 61.8, 66.0, 67.6, 66.0], "free_energy_at_25_C_kJ_per_mol": {"ωB97M-V": 83.5, "PBE0-D3(BJ)": 79.5, "r²SCAN-D4": 73.9, "LC-ωPBE-D3(BJ)": 81.7, "ωB97M-V in C-PCM": 89.4}, "energy_without_thermal_terms_by_ωB97M-V_kJ_per_mol": 24.9, "centre": "Si2", "centre's_charge": 1.58, "centre's_neighbours": [{"atoms": "Si2–N5", "group": "NH(Si), which leaves", "length_ang": 1.726, "bond_order": 0.84, "charge": -1.16, "hydrogen_bonds_accepted": 0}, {"atoms": "Si2–C1", "group": "CH₃", "length_ang": 1.867, "bond_order": 0.84, "charge": -0.89, "angle_from_the_leaving_atom": 123}, {"atoms": "Si2–C3", "group": "CH₃", "length_ang": 1.894, "bond_order": 0.78, "charge": -0.91, "angle_from_the_leaving_atom": 101}, {"atoms": "Si2–N4", "group": "NH₃", "length_ang": 1.876, "bond_order": 0.56, "charge": -0.77, "hydrogen_bonds_accepted": 0, "angle_from_the_leaving_atom": 115}, {"atoms": "Si2–O8", "group": "OH", "length_ang": 2.36, "bond_order": 0.2, "charge": -0.9, "hydrogen_bonds_accepted": 2, "angle_from_the_leaving_atom": 81}]}, {"point": "intermediate 1", "what": "an adduct", "molecules": "Si₂C₂H₁₄N₂O + 3 H₂O", "free_energy_at_25_C_kJ_per_mol": {"ωB97M-V": 6.1, "PBE0-D3(BJ)": 8.8, "r²SCAN-D4": 4.6, "LC-ωPBE-D3(BJ)": 7.4, "ωB97M-V in C-PCM": 13.1}, "energy_without_thermal_terms_by_ωB97M-V_kJ_per_mol": -53.2, "centre": "Si2", "centre's_charge": 1.6, "centre's_neighbours": [{"atoms": "Si2–N5", "group": "NH(Si), which leaves", "length_ang": 1.763, "bond_order": 0.74, "charge": -1.15, "hydrogen_bonds_accepted": 1}, {"atoms": "Si2–C1", "group": "CH₃", "length_ang": 1.878, "bond_order": 0.81, "charge": -0.89, "angle_from_the_leaving_atom": 118}, {"atoms": "Si2–C3", "group": "CH₃", "length_ang": 1.882, "bond_order": 0.81, "charge": -0.9, "angle_from_the_leaving_atom": 118}, {"atoms": "Si2–N4", "group": "NH₃", "length_ang": 2.292, "bond_order": 0.26, "charge": -0.79, "hydrogen_bonds_accepted": 0, "angle_from_the_leaving_atom": 84}, {"atoms": "Si2–O8", "group": "OH", "length_ang": 1.763, "bond_order": 0.57, "charge": -0.88, "hydrogen_bonds_accepted": 1, "angle_from_the_leaving_atom": 94}]}, {"point": "saddle 1", "what": "Between the two ends of its descents, Si2–N5 breaks, H23 moves from O7 to O8 and H26 moves from O8 to N5.", "unstable_mode_per_cm": "1034i", "that_mode_mostly_changes": ["O8–H26", "N5–H26"], "free_energy_at_25_C_kJ_per_mol": {"ωB97M-V": 49.9, "PBE0-D3(BJ)": 44.1, "r²SCAN-D4": 34.9, "LC-ωPBE-D3(BJ)": 46.5, "ωB97M-V in C-PCM": 54.4}, "energy_without_thermal_terms_by_ωB97M-V_kJ_per_mol": -0.8, "centre": "Si2", "centre's_charge": 1.59, "centre's_neighbours": [{"atoms": "Si2–N5", "group": "NH₂(Si), which leaves", "length_ang": 1.975, "bond_order": 0.48, "charge": -1.05, "hydrogen_bonds_accepted": 0}, {"atoms": "Si2–C1", "group": "CH₃", "length_ang": 1.879, "bond_order": 0.82, "charge": -0.89, "angle_from_the_leaving_atom": 96}, {"atoms": "Si2–C3", "group": "CH₃", "length_ang": 1.881, "bond_order": 0.8, "charge": -0.9, "angle_from_the_leaving_atom": 93}, {"atoms": "Si2–N4", "group": "NH₃", "length_ang": 2.076, "bond_order": 0.37, "charge": -0.77, "hydrogen_bonds_accepted": 0, "angle_from_the_leaving_atom": 173}, {"atoms": "Si2–O7", "group": "OH", "length_ang": 1.685, "bond_order": 0.73, "charge": -0.93, "hydrogen_bonds_accepted": 0, "angle_from_the_leaving_atom": 90}], "other_changing_bonds": [{"atoms": "N5–H26", "length_ang": 1.259, "bond_order": 0.46}, {"atoms": "O8–H23", "length_ang": 1.842, "bond_order": 0.08}, {"atoms": "O8–H26", "length_ang": 1.256, "bond_order": 0.39}]}, {"point": "the products' complex", "molecules": "SiC₂H₉NO + SiH₅N + 3 H₂O", "free_energy_at_25_C_kJ_per_mol": {"ωB97M-V": -15.8, "PBE0-D3(BJ)": -21.2, "r²SCAN-D4": -24.4, "LC-ωPBE-D3(BJ)": -15.4, "ωB97M-V in C-PCM": -12.4}, "energy_without_thermal_terms_by_ωB97M-V_kJ_per_mol": -66.4, "centre": "Si2", "centre's_charge": 1.67, "centre's_neighbours": [{"atoms": "Si2–N5", "group": "NH₂(Si), which leaves", "length_ang": 3.82, "bond_order": 0, "charge": -1.0, "hydrogen_bonds_accepted": 1}, {"atoms": "Si2–C1", "group": "CH₃", "length_ang": 1.859, "bond_order": 0.82, "charge": -0.92}, {"atoms": "Si2–C3", "group": "CH₃", "length_ang": 1.858, "bond_order": 0.82, "charge": -0.92}, {"atoms": "Si2–N4", "group": "NH₂", "length_ang": 1.754, "bond_order": 0.75, "charge": -1.01, "hydrogen_bonds_accepted": 1}, {"atoms": "Si2–O8", "group": "OH", "length_ang": 1.663, "bond_order": 0.75, "charge": -0.9, "hydrogen_bonds_accepted": 1}]}], "barrier": {"at_25_C_kJ_per_mol": {"ωB97M-V": 83.5, "PBE0-D3(BJ)": 79.5, "r²SCAN-D4": 73.9, "LC-ωPBE-D3(BJ)": 81.7, "ωB97M-V in C-PCM": 89.4}, "range_over_the_methods_kJ_per_mol": 15.5, "that_range_as_percent_of_ωB97M-V's_barrier": 19, "by_ωB97M-V_it_runs": "from the separate reactants to held point 1", "its_parts_by_ωB97M-V_kJ_per_mol": {"energy_in_a_vacuum": 29.5, "the_continuum": -4.5, "zero_point_energy": 10.8, "thermal_enthalpy": -3.0, "minus_T_times_entropy": 50.9}, "the_same_rise_by_the_structures'_B3LYP-D4_kJ_per_mol": 86.9}, "rates": [{"celsius": 25, "barrier_by_ωB97M-V_kJ_per_mol": 83.5, "log10_of_the_rate_per_second_in_pure_water": {"ωB97M-V": -1.8, "PBE0-D3(BJ)": -1.1, "r²SCAN-D4": -0.2, "LC-ωPBE-D3(BJ)": -1.5, "ωB97M-V in C-PCM": -2.9}}, {"celsius": 80, "barrier_by_ωB97M-V_kJ_per_mol": 93.5, "log10_of_the_rate_per_second_in_pure_water": {"ωB97M-V": -1.0, "PBE0-D3(BJ)": -0.4, "r²SCAN-D4": 0.5, "LC-ωPBE-D3(BJ)": -0.7, "ωB97M-V in C-PCM": -1.8}}, {"celsius": 160, "barrier_by_ωB97M-V_kJ_per_mol": 108.3, "log10_of_the_rate_per_second_in_pure_water": {"ωB97M-V": -0.1, "PBE0-D3(BJ)": 0.4, "r²SCAN-D4": 1.1, "LC-ωPBE-D3(BJ)": 0.1, "ωB97M-V in C-PCM": -0.8}}], "net_reaction": {"about": "That bond's reaction with the neutral reagent, between separate molecules in the continuum with no explicit water, each at 1 mol/L but for water, which is pure. Against eight measured equilibria, ωB97M-V's net reactions are 28 kJ/mol (109%) too favourable for the four in which HF replaces a borate's OH, and 6 (47%) off on average for the rest.", "smiles": "C[Si](C)(N)N[SiH3] + O >> C[Si](C)(N)O + N[SiH3]", "free_energy_at_25_C_kJ_per_mol": {"ωB97M-V": -42.0, "PBE0-D3(BJ)": -37.7, "r²SCAN-D4": -43.4, "LC-ωPBE-D3(BJ)": -37.1, "CCSD(T)": -40.1, "ωB97M-V in C-PCM": -45.1}, "energy_without_thermal_terms_by_ωB97M-V_kJ_per_mol": -28.7}, "other_saddles_or_held_points": {"about": "These are the structures' own B3LYP-D4 energies, with no thermal terms, above the reactants' complex. None is on the paths above.", "list": [{"between": ["the products' complex", "an adduct"], "is_a_saddle": true, "energy_kJ_per_mol": 24.8, "changing_bonds_ang": ["Si–N 2.48", "O–H 1.05", "O–H 1.48"]}, {"between": ["an adduct", "a side reaction's product"], "is_a_saddle": true, "energy_kJ_per_mol": 42.6, "changing_bonds_ang": ["Si–N 2.10", "N–H 1.25", "O–H 1.27"]}, {"between": ["the products' complex", "a side reaction's product"], "is_a_saddle": true, "energy_kJ_per_mol": 44.5, "changing_bonds_ang": ["Si–N 2.10", "Si–N 1.97", "N–H 1.24", "O–H 1.27"]}, {"between": ["an adduct", "a side reaction's product"], "is_a_saddle": true, "energy_kJ_per_mol": 59.8, "changing_bonds_ang": ["Si–N 2.05", "O–H 1.04", "O–H 1.29", "O–H 1.49", "O–H 1.15"]}, {"between": ["intermediate 1", "a side reaction's product"], "is_a_saddle": true, "energy_kJ_per_mol": 63.9, "changing_bonds_ang": ["Si–O 2.38", "Si–O 2.66"]}, {"between": ["the reactants' complex", "a side reaction's product"], "is_a_saddle": true, "energy_kJ_per_mol": 65.4, "changing_bonds_ang": ["Si–N 1.93", "Si–O 2.48", "O–H 1.03", "O–H 1.53"]}, {"between": ["the reactants' complex", "an adduct"], "is_a_saddle": true, "energy_kJ_per_mol": 73.4, "changing_bonds_ang": ["Si–O 2.65"]}, {"between": ["the products' complex", "an adduct"], "is_a_saddle": true, "energy_kJ_per_mol": 90.3, "changing_bonds_ang": ["Si–N 2.15"]}, {"between": ["the products' complex", "an adduct"], "is_a_saddle": true, "energy_kJ_per_mol": 97.0, "changing_bonds_ang": ["Si–N 2.17", "O–H 1.05", "O–H 1.30", "O–H 1.48", "O–H 1.14"]}, {"between": ["an adduct", "a side reaction's product"], "is_a_saddle": true, "energy_kJ_per_mol": 99.1, "changing_bonds_ang": ["Si–N 1.93", "N–H 1.30", "O–H 1.22"]}, {"between": ["the reactants' complex", "an adduct"], "is_a_saddle": true, "energy_kJ_per_mol": 101.5, "changing_bonds_ang": ["Si–O 2.41"]}, {"between": ["the reactants' complex", "the products' complex"], "is_a_saddle": true, "energy_kJ_per_mol": 103.0, "changing_bonds_ang": ["Si–N 1.91", "Si–O 2.59", "O–H 1.04", "O–H 1.53"]}, {"between": ["an adduct", "an adduct"], "is_a_saddle": true, "energy_kJ_per_mol": 105.4, "changing_bonds_ang": ["N–H 1.24", "O–H 1.29"]}, {"between": ["the reactants' complex", "an adduct"], "is_a_saddle": true, "energy_kJ_per_mol": 113.9, "changing_bonds_ang": ["Si–O 2.78"]}]}, "starts_in_the_search": 30457, "doubts": ["Some of these results are doubtful; see the notes after them."], "series": ["Si–NHSiH₃, with NH₂ or CH₃ on the centre, in which what changes is the number of CH₃ groups on the centre", "Si(CH₃)₂(NH₂)–NHSiH₃ with each etchant"], "structures_ang": {"the separate cluster": ["C 0.897 -0.432 -1.919", "Si -0.226 0.006 -0.495", "C -1.504 1.267 -0.995", "N -1.025 -1.435 0.025", "N 0.718 0.642 0.831", "Si 0.964 -0.075 2.375", "H 0.323 -0.764 -2.800", "H 1.501 0.442 -2.215", "H 1.592 -1.239 -1.634", "H -2.058 0.946 -1.892", "H -2.231 1.432 -0.182", "H -1.025 2.236 -1.218", "H -0.502 -2.303 0.130", "H -1.777 -1.390 0.711", "H 1.195 1.532 0.678", "H 1.566 -1.434 2.292", "H 1.887 0.795 3.150", "H -0.295 -0.225 3.157"], "the reactants' complex": ["C 2.028 1.389 1.825", "Si 0.394 0.838 1.116", "C -0.982 0.983 2.361", "N -0.111 1.788 -0.271", "N 0.592 -0.799 0.546", "Si 1.718 -1.983 1.125", "O 1.541 -0.547 -2.257", "O -2.193 0.550 -1.554", "O -0.843 -0.378 -3.747", "O -2.135 -1.918 -0.346", "H 2.832 1.328 1.075", "H 1.955 2.437 2.162", "H 2.322 0.779 2.696", "H -1.925 0.588 1.950", "H -0.740 0.415 3.274", "H -1.147 2.035 2.648", "H 0.575 1.862 -1.026", "H -0.424 2.735 -0.045", "H -0.296 -1.225 0.242", "H 1.612 -2.251 2.586", "H 1.462 -3.255 0.404", "H 3.108 -1.539 0.859", "H 0.721 -0.515 -2.798", "H 1.220 -0.607 -1.331", "H -2.965 1.134 -1.584", "H -1.468 1.056 -1.064", "H -1.420 -0.042 -3.018", "H -1.198 -1.253 -3.965", "H -2.249 -1.052 -0.805", "H -1.985 -2.557 -1.058"], "held point 1": ["C -1.834 -1.214 1.449", "Si -0.253 -0.844 0.526", "C 0.968 -2.144 1.165", "N 0.671 0.625 1.238", "N -0.103 -1.046 -1.181", "Si 1.023 -1.980 -2.099", "O -0.203 2.313 -2.017", "O -1.482 1.040 -0.189", "O 2.201 1.813 -0.892", "O -1.579 2.554 1.885", "H -1.970 -0.495 2.273", "H -2.717 -1.143 0.797", "H -1.797 -2.226 1.884", "H 0.652 -3.160 0.876", "H 1.998 -1.993 0.798", "H 1.007 -2.116 2.267", "H 0.050 1.370 1.589", "H 1.279 1.057 0.506", "H -0.670 -0.406 -1.734", "H 2.437 -1.563 -1.888", "H 0.952 -3.430 -1.785", "H 0.695 -1.787 -3.534", "H -0.763 1.830 -1.301", "H -0.462 3.244 -1.971", "H -2.349 0.738 -0.492", "H 1.290 0.349 2.008", "H 2.630 1.118 -1.414", "H -1.646 2.005 1.025", "H 1.367 2.032 -1.388", "H -1.395 3.459 1.597"], "intermediate 1": ["C -1.150 1.445 0.157", "Si -0.528 0.032 -0.913", "C -1.401 -0.356 -2.534", "N 0.413 1.729 -2.133", "N 1.144 -0.495 -0.720", "Si 1.611 -2.051 -0.118", "O 2.225 1.140 1.507", "O -1.187 -1.267 0.080", "O 0.300 0.860 3.514", "O -1.196 -1.297 2.748", "H -1.883 2.045 -0.409", "H -1.645 1.081 1.069", "H -0.334 2.121 0.455", "H -0.670 -0.541 -3.339", "H -2.027 0.494 -2.851", "H -2.051 -1.242 -2.456", "H 0.905 1.406 -2.970", "H 1.079 2.283 -1.590", "H 1.838 -0.075 -1.338", "H 1.409 -2.186 1.345", "H 3.067 -2.196 -0.391", "H 0.919 -3.193 -0.774", "H 1.550 1.060 2.219", "H 1.841 0.637 0.758", "H -1.432 -2.082 -0.379", "H -0.311 2.376 -2.454", "H -0.303 1.618 3.494", "H -1.186 -1.329 1.751", "H -0.257 0.087 3.240", "H -0.740 -2.104 3.030"], "saddle 1": ["C 2.151 1.556 0.725", "Si 0.659 0.625 0.063", "C 0.871 -1.086 -0.691", "N 1.006 1.487 -1.793", "N 0.103 -0.110 1.810", "Si 0.909 -1.459 2.590", "O -0.810 1.443 -0.060", "O -2.305 -0.473 1.232", "O -2.952 -0.975 -1.286", "O -1.292 0.111 -3.219", "H 2.475 1.214 1.718", "H 1.900 2.628 0.803", "H 3.007 1.473 0.036", "H 1.114 -1.079 -1.762", "H -0.050 -1.675 -0.556", "H 1.682 -1.628 -0.177", "H 0.950 2.508 -1.770", "H 1.914 1.245 -2.198", "H 0.081 0.684 2.460", "H 0.391 -2.725 2.021", "H 0.625 -1.430 4.047", "H 2.381 -1.419 2.400", "H -1.537 0.993 0.424", "H 0.274 1.151 -2.435", "H -2.920 -0.320 1.964", "H -1.116 -0.364 1.622", "H -3.006 -1.937 -1.381", "H -2.746 -0.816 -0.317", "H -1.892 0.642 -3.763", "H -1.867 -0.264 -2.507"], "the products' complex": ["C -2.819 1.688 -0.563", "Si -1.095 1.000 -0.672", "C -0.502 0.799 -2.422", "N 0.090 1.999 0.147", "N 1.076 -2.059 0.053", "Si 1.264 -3.004 -1.398", "O 1.606 -0.343 3.192", "O -1.149 -0.457 0.130", "O -1.200 -0.388 2.878", "O 2.427 0.590 0.659", "H -3.543 1.029 -1.071", "H -3.131 1.794 0.489", "H -2.870 2.683 -1.034", "H -1.179 0.142 -2.992", "H 0.508 0.359 -2.450", "H -0.464 1.775 -2.934", "H -0.163 2.293 1.093", "H 0.373 2.837 -0.367", "H 0.992 -2.594 0.920", "H 1.309 -2.067 -2.544", "H 2.492 -3.844 -1.430", "H 0.088 -3.900 -1.516", "H 3.168 1.213 0.653", "H 1.614 1.134 0.436", "H 1.769 -1.318 0.204", "H 0.627 -0.342 3.102", "H 1.933 -0.016 2.325", "H -0.345 -1.060 0.066", "H -1.264 -0.389 1.892", "H -1.611 0.445 3.154"]}, "notes_on_the_results": {"doubts": ["The highest point of the climb is held point 1, and no saddle, so the barrier is only a rough one."]}, "run_times": ["search by a learned potential (OrbMol-v2) plus a model of solvation, 3 runs (30 atoms): 655 to 852 s each on 32 vCPUs (AMD EPYC).", "convergence of saddles, with the descents to their ends, by B3LYP-D4 in C-PCM water, in PySCF, 28 runs (30 atoms): 86 to 2,323 s each on 8 vCPUs (AMD EPYC, Intel Xeon).", "relaxation of the lowest candidates by B3LYP-D4 in C-PCM water, in PySCF, 5 runs (30 atoms): 443 to 609 s each on 8 vCPUs (AMD EPYC).", "vibrations by B3LYP-D4 in C-PCM water, in PySCF, 7 runs (18 to 30 atoms): 185 to 1,425 s each on 16 vCPUs (AMD EPYC, Intel Xeon).", "def2-TZVPD single points in PySCF, in four functionals in SMD water, and in ωB97M-V also in C-PCM and a vacuum, 16 runs (3 to 30 atoms): 18 to 1,200 s each on 4 vCPUs (AMD EPYC, Intel Xeon).", "search by a learned potential (OrbMol-v2) plus a model of solvation, 6 runs (12 to 30 atoms): 87 to 1,055 s each on 16 vCPUs (AMD EPYC, Intel Xeon).", "relaxed scan of a bond by B3LYP-D4 in C-PCM water, in PySCF (30 atoms): 266 s on 8 vCPUs (Intel Xeon).", "relaxation of the lowest candidates by B3LYP-D4 in C-PCM water, in PySCF, 6 runs (3 to 18 atoms): 17 to 353 s each on 4 vCPUs (AMD EPYC, Intel Xeon).", "vibrations by B3LYP-D4 in C-PCM water, in PySCF, 5 runs (3 to 14 atoms): 7 to 254 s each on 4 vCPUs (AMD EPYC, Intel Xeon).", "search by a learned potential (OrbMol-v2) plus a model of solvation, 2 runs (3 to 7 atoms): 10 to 22 s each on 4 vCPUs (AMD EPYC)."]}